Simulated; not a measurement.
{"formula": "Ra2CuO3", "space_group": "Immm", "property": "relaxed structure and formation energy", "method": {"name": "r²SCAN+U (U = 3 eV on Cu)", "program": "dft", "known_error": "On oxides, oxysalts and halides of mono- and divalent Cu in our tests, each left out of the fit of its elements' energies, it missed measured formation enthalpies by 0.02 eV per atom on average."}, "notes": ["A learned potential took the relaxation's first steps, and DFT finished it. No distortion of lower symmetry was looked for, except any that an order of spins or orbitals brings, so the crystal may be unstable against one.", "The values with spin–orbit coupling rest on a further run, with no atom moved and the spins started along c. All the others leave it out.", "The hull is built from a list of measured and predicted phases of these elements, in the same method. Most of those were relaxed by a learned potential and then loosely by DFT, which in a few left the potential's cell as it was.", "The energies of the metals with a U, and of O₂, F₂ and Cl₂, each have a shift that is fitted to measured formation enthalpies.", "A label such as O1 counts that element's sites, in the structure's order.", "The formation energy is relative to bcc Ra, Cu's fitted energy and O₂'s fitted energy.", "Our list of phases has no other structure of this formula, so none was compared.", "Nearly all the compounds of Ra from which the hull is built are copies of like elements' compounds, so a missing competing phase is likelier than usual.", "Radium has no stable isotope, so this crystal is radioactive.", "Its gap is called direct or indirect in the zone of the magnetic cell, which is twice as large as the crystal's primitive cell and folds its bands.", "In our tests on ten oxides and oxychlorides of divalent Cu, the gap in r²SCAN with a U missed measured ones by 0.4 eV on average, and was from 1.0 too narrow to 0.4 too wide.", "r²SCAN+U can choose the wrong magnetic order, or give one to a crystal that really has none."], "caution": "Some of these results are doubtful; see the notes after them.", "structure": {"cell": {"a": 3.919, "b": 4.202, "c": 13.456}, "sites": [["Ra", "4i", 0, 0, 0.3549], ["Cu", "2a", 0, 0, 0], ["O", "2d", 0.5, 0, 0.5], ["O", "4i", 0, 0, 0.1434]], "relaxed_in": "r²SCAN+U (U = 3 eV on Cu)", "before_relaxation": {"source": "a guess, made by putting other elements into another crystal's structure, with its cell estimated from like compounds, by learned potentials and a fit to DFT's volumes", "space_group": "Immm", "cell": {"a": 3.902, "b": 4.191, "c": 13.349}, "sites": [["Ra", "4i", 0, 0, 0.3595], ["Cu", "2a", 0, 0, 0], ["O", "2d", 0.5, 0, 0.5], ["O", "4i", 0, 0, 0.1461]]}}, "values": {"formation_energy_eV_per_atom": -2.08, "energy_above_hull_meV_per_atom": 0, "band_gap_eV": 1.3, "gap_is_direct": false, "least_direct_gap_eV": 1.42, "density_g_per_cm3": 8.45, "volume_Å3_per_atom": 18.46, "magnetic_order": "antiferromagnetic", "kind_of_order_is_decided_in_this_method": true, "net_moment_μB_per_formula_unit": 0.0, "formation_energy_with_spin_orbit_eV_per_atom": -2.084, "band_gap_with_spin_orbit_eV": 1.27, "dimensions_of_bonding": 3, "is_polar": false, "nearest_neighbours_Å": {"Cu–O": 1.93, "Ra–O": 2.77}, "neighbours": {"Ra": "7 O (2 at 2.77, 1 at 2.85 and 4 at 2.87 Å)", "Cu": "4 O (2 at 1.93 and 2 at 2.10 Å) [CuO₄ square]", "O1": "2 Cu at 2.10 Å (180° apart) and 4 Ra at 2.77 Å", "O2": "1 Cu at 1.93 Å and 5 Ra (1 at 2.85 and 4 at 2.87 Å)"}, "shortest_distances_of_other_pairs_Å": {"Ra–Cu": 3.47, "Ra–Ra": 3.91, "Cu–Cu": 3.92}, "lowest_mixture_of_other_formulas": [{"formula": "RaCuO2", "space_group": "Cmcm", "share_of_atoms": 0.667, "formation_energy_eV_per_atom": -1.799, "structure_is_by_analogy": true}, {"formula": "RaO", "space_group": "Fm-3m", "share_of_atoms": 0.333, "formation_energy_eV_per_atom": -2.601, "structure_is_by_analogy": true}], "energy_above_that_mixture_meV_per_atom": -14}, "notes_on_the_results": {"notes": ["Through its 7 O, Ra shares faces with 2 Ra, edges with 7 Ra and 4 Cu, and corners with 6 Ra and 1 Cu. Through its 4 O, Cu shares edges with 8 Ra, and corners with 2 Ra and 2 Cu (Cu–O–Cu 180°).", "The relaxed crystal is itself among the listed phases, one built by analogy with a form of Ba₂CuO₃.", "Occupations of the d shells' natural orbitals, out of 1 for each spin, with U = 3 eV on Cu: Cu, majority 1.00 × 3, 0.98, 0.95 and minority 1.00 × 3, 0.97, 0.53.", "The electrons with a U may settle in several states, and this is the lowest that a search found in this cell."]}, "run_times": {"relaxation_and_ground_state": ["The learned potential PET-MAD, first guess at the structure, which DFT may not use (6 atoms): 12 s on 4 vCPUs (AMD EPYC).", "r²SCAN+U single point, 11 runs: from 20 s (6 atoms, 240 k-points, light settings) to 77 s (12 atoms, 32 k-points, spin-polarised, light settings) on 4 vCPUs (Intel Xeon), summing to 7.4 min.", "r²SCAN+U single point, 4 runs (12 atoms, spin-polarised): from 11 s (120 k-points, light settings) to 38 s (200 k-points) on 16 vCPUs (Intel Xeon), summing to 94 s.", "r²SCAN+U relaxation, 2 runs (6 atoms, 392 k-points): 2.7 min (8 steps) and 3.5 min (9 steps) on 4 vCPUs (Intel Xeon).", "r²SCAN+U relaxation, 2 runs (spin-polarised): 73 s (12 atoms, 48 k-points, 7 steps) and 98 s (6 atoms, 392 k-points, 6 steps) on 16 vCPUs (Intel Xeon).", "r²SCAN+U search for the lowest filling of the orbitals, 2 runs (spin-polarised, light settings): 11 s (6 atoms, 32 k-points) and 43 s (12 atoms, 20 k-points) on 4 vCPUs (Intel Xeon).", "r²SCAN+U single point with band energies, 2 runs (12 atoms, 200 k-points, spin-polarised): 37 s (bands at 10 k-points) and 55 s (bands at 86 k-points) on 16 vCPUs (Intel Xeon).", "r²SCAN+U single point with band energies (12 atoms, 32 k-points, bands at 11 k-points, spin-polarised): 56 s on 4 vCPUs (Intel Xeon).", "r²SCAN+U+SOC single point with band energies (12 atoms, 32 k-points, bands at 11 k-points): 98 s on 16 vCPUs (Intel Xeon).", "Together these used 3.1 vCPU-hours."]}}